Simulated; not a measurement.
{"material": "amorphous SiO₂/largely crystalline HfO₂ with an oxide layer of 75% Ta and 25% In", "family": "dipole layers between amorphous silica and largely crystalline hafnia", "design": {"dopant": "In", "codopant": "Ta", "share": 75}, "added_cations_1e14_per_cm2": {"In": 1.81, "Ta": 5.44}, "method": "Learned potentials made this structure. NEP89 quenched the two films, and PET-MAD relaxed them, and then, with every mass set to 25 u, melted the middle of the stack at 5000 K, held it at 3200 K for 4.5 ps, cooled it to 1400 K in 9 ps and then to 100 K, and relaxed it. r²SCAN at 500 eV (PAW, Γ point, dipole correction) then relaxed it for up to 12 steps, towards 0.12 eV/Å. Atoms tagged 0 stayed where the potentials put them, and those tagged 2 moved as one body. The undoped stacks' and crystalline oxides' values were calculated beforehand in the DFT code, with the same PAW files. A threshold shift is the vacuum step of a blank, which is the same stack with a layer of HfO₂, less this stack's.", "check_against_measurements": "This method missed its check: for six elements, differences between mean shifts were 0.32 V off, where 0.25 was allowed and predicting no change gives 0.44. That supports a large change's direction, and not its size. The other quantities are unchecked. No measured shift was compared for In.", "limits": "There is no silicon channel, gate metal or fixed charge, and the layer was put at the interface by hand. The potentials have no explicit long-range electrostatics. PET-MAD's energies favour large dipoles more than r²SCAN's do, so it probably exaggerates differences between layers. The slab's free faces can set its gap. The melt's height is fixed by an assumed volume for each oxide, which the added thickness mostly repeats.", "note": "This is one small glass. Its step scatters from glass to glass by 0.6 to 1.2 V, depending on the layer, so only the mean of many is a prediction. A state's shares are as the DFT code divides it among the atoms, and another division would give other shares.", "zero_of_the_shifts": "The blank only adds HfO₂ to HfO₂, which should shift nothing, yet its vacuum step lies 0.26 ± 0.05 V from that of the stack with no layer, for an unknown cause. So the zero of these shifts is unsure by about that much, and those from the blank were mostly more negative than the measured ones. This layer's mean shift is negative from the blank and positive from the stack with no layer, so the calculation doesn't show which way it moves a threshold.", "threshold_shift_of_all_cells_V": {"mean": -0.148, "standard_error": 0.063, "cells": 125, "mean_from_the_stack_with_no_layer": 0.108}, "r2SCAN": {"vacuum_step_hafnia_less_silica_eV": -3.744, "slab_gap_eV": 0.691, "highest_filled_state_shares": {"Si": 0.05, "O": 0.95, "Hf": 0.0, "Ta": 0.0, "In": 0.0}, "lowest_empty_state_shares": {"Si": 0.0, "O": 0.4, "Hf": 0.06, "Ta": 0.31, "In": 0.23}, "threshold_shift_V": 2.2, "largest_force_left_eV_per_angstrom": 0.08, "dopants": {"In": {"effective_coordination_number": 4.37, "oxygen_bond_angstrom": 2.133, "share_of_its_oxygens_on_Si": 0.0, "share_of_its_oxygens_on_Hf": 0.67}, "Ta": {"effective_coordination_number": 4.92, "oxygen_bond_angstrom": 1.935, "share_of_its_oxygens_on_Si": 0.14, "share_of_its_oxygens_on_Hf": 0.71}}, "Si_O_Si_bridges": 45, "oxygens_on_one_Si": 6, "O_O_bonds": 0}, "structure_from_the_learned_potentials": {"cell_angstrom": [10.5, 10.5, 30.0], "elements": "Si O Si Si Si O O O O Si O O Si O O O O O Si O O Si O O Si Si O Si O Si O O O O Si O O Si O Si O O O Si Si O Si Si Si O Si O O O Si O O O O O O O O Si O O O O O Si O O Hf O Hf O O O O O O Hf O O O Hf Hf O Hf O O Hf Hf Hf O O Hf O Hf O O Hf Hf Hf O Hf O O O Hf O O Hf Hf Hf O O O O O O Hf O O Hf O O O O O O O O O O Hf O O Hf Hf O O O O O O O Ta In O O O O Ta O O O O O O Ta O Ta In Ta O Ta O O O", "tags": "00001001110001000001110011011001110110111000011011000011100110111100100022121212221221212222211121112112212222112212212112211122222111111211111111111111111111111111111111", "positions_angstrom": [[8.664, 9.329, 6.434], [10.185, 8.838, 6.373], [7.684, 6.596, 6.287], [7.259, 2.282, 8.713], [7.841, 8.903, 11.749], [2.057, 10.131, 6.355], [5.978, 1.662, 7.919], [2.737, 5.57, 11.485], [9.417, 2.325, 15.976], [2.766, 2.354, 9.306], [9.453, 3.037, 5.44], [3.985, 9.291, 7.83], [4.941, 5.082, 6.46], [10.172, 10.444, 9.612], [10.035, 4.465, 7.689], [1.264, 8.725, 8.419], [8.048, 9.364, 7.954], [1.68, 3.224, 8.486], [7.469, 8.053, 8.754], [4.425, 7.492, 12.168], [3.578, 7.311, 9.681], [4.988, 0.491, 14.204], [6.226, 5.941, 5.944], [8.746, 0.332, 5.824], [5.243, 4.372, 9.395], [3.982, 6.452, 10.995], [8.416, 2.32, 7.598], [9.174, 0.762, 10.584], [4.107, 3.218, 9.585], [5.539, 1.998, 6.374], [4.389, 0.881, 6.103], [1.104, 3.763, 12.381], [8.64, 10.318, 11.789], [7.848, 1.398, 9.916], [3.386, 0.126, 7.145], [2.16, 1.923, 10.761], [0.526, 4.953, 10.126], [2.026, 5.938, 6.308], [6.496, 9.041, 12.644], [10.471, 7.796, 12.324], [6.72, 3.695, 9.312], [6.88, 1.986, 5.451], [7.811, 8.13, 5.686], [4.512, 8.522, 9.132], [0.859, 4.606, 8.603], [10.034, 1.97, 11.245], [0.997, 2.245, 11.83], [1.22, 8.806, 6.797], [1.192, 5.16, 11.578], [5.176, 5.403, 10.645], [9.922, 4.499, 6.06], [8.8, 5.603, 5.665], [1.813, 5.718, 7.909], [5.887, 7.891, 8.613], [4.985, 9.017, 12.024], [1.209, 1.425, 13.239], [8.006, 5.034, 17.206], [4.932, 5.23, 8.064], [3.539, 5.602, 5.842], [9.412, 7.848, 9.466], [2.125, 3.456, 15.71], [0.9, 5.006, 5.544], [4.709, 9.475, 10.482], [0.115, 8.843, 9.593], [7.26, 8.487, 10.342], [8.849, 7.804, 12.353], [4.967, 3.49, 6.15], [1.839, 7.519, 6.055], [0.309, 8.314, 13.853], [8.409, 1.913, 6.027], [7.998, 6.759, 7.902], [3.024, 1.074, 8.388], [6.252, 5.236, 23.034], [7.364, 3.486, 22.743], [7.322, 1.894, 19.277], [10.085, 10.484, 22.546], [5.418, 7.148, 19.002], [7.694, 1.737, 24.557], [3.335, 9.085, 20.171], [4.885, 1.733, 24.509], [10.084, 3.479, 22.542], [3.588, 10.483, 24.132], [2.6, 6.923, 19.643], [2.116, 10.482, 22.74], [7.365, 10.488, 22.744], [4.624, 0.074, 20.491], [1.0, 1.733, 23.023], [8.189, 3.817, 19.684], [1.002, 8.733, 23.025], [2.443, 8.734, 24.555], [2.443, 1.736, 24.549], [8.84, 3.483, 24.13], [1.002, 5.232, 23.024], [10.043, 3.238, 20.259], [8.125, 0.11, 15.78], [0.671, 10.162, 18.683], [6.253, 8.737, 23.032], [5.838, 5.327, 20.84], [9.835, 0.491, 17.05], [3.116, 8.534, 17.504], [4.836, 10.486, 22.549], [4.341, 6.873, 20.632], [4.434, 3.288, 20.411], [8.839, 10.486, 24.132], [7.696, 5.234, 24.56], [7.339, 2.448, 15.255], [10.137, 1.734, 24.502], [4.886, 5.235, 24.508], [2.114, 6.983, 22.742], [6.249, 1.736, 23.033], [8.59, 1.54, 20.841], [7.985, 4.219, 14.659], [3.588, 6.982, 24.134], [3.586, 3.483, 24.133], [7.149, 8.591, 19.36], [10.083, 6.982, 22.542], [4.886, 8.733, 24.505], [6.799, 1.772, 17.162], [2.443, 5.233, 24.554], [3.447, 1.601, 20.36], [5.987, 1.74, 20.901], [8.842, 6.984, 24.133], [7.696, 8.74, 24.559], [0.723, 1.718, 20.901], [6.853, 5.185, 18.959], [5.905, 8.722, 20.941], [4.835, 6.984, 22.549], [10.138, 5.231, 24.499], [4.835, 3.484, 22.55], [2.115, 3.485, 22.737], [10.138, 8.729, 24.501], [6.47, 8.412, 17.31], [0.785, 8.731, 20.851], [8.216, 10.23, 18.423], [6.286, 1.398, 13.926], [9.927, 7.16, 20.416], [0.528, 5.222, 20.72], [7.364, 6.987, 22.749], [9.958, 0.145, 20.371], [6.852, 5.566, 15.606], [10.04, 8.94, 16.582], [8.09, 7.121, 15.15], [3.754, 1.45, 14.734], [3.158, 3.646, 18.605], [0.746, 8.588, 11.144], [5.848, 0.014, 18.859], [5.809, 3.361, 18.95], [4.523, 7.203, 17.134], [9.888, 4.243, 16.578], [0.372, 6.236, 12.409], [5.654, 3.724, 15.483], [5.078, 6.937, 15.43], [3.038, 5.86, 17.364], [2.033, 5.152, 19.029], [5.29, 10.162, 15.596], [0.437, 4.178, 18.477], [4.302, 10.108, 13.043], [8.776, 8.902, 20.559], [9.627, 1.783, 18.674], [3.262, 4.981, 20.645], [9.873, 7.602, 15.35], [0.487, 7.259, 18.714], [6.659, 10.287, 16.879], [4.009, 3.945, 16.682], [1.95, 1.787, 14.926], [5.565, 5.465, 17.335], [1.839, 8.672, 18.96], [0.148, 6.024, 15.925], [8.115, 6.746, 19.506], [1.179, 0.697, 16.158]]}, "structure_after_r2SCAN": {"cell_angstrom": [10.5, 10.5, 30.0], "elements": "Si O Si Si Si O O O O Si O O Si O O O O O Si O O Si O O Si Si O Si O Si O O O O Si O O Si O Si O O O Si Si O Si Si Si O Si O O O Si O O O O O O O O Si O O O O O Si O O Hf O Hf O O O O O O Hf O O O Hf Hf O Hf O O Hf Hf Hf O O Hf O Hf O O Hf Hf Hf O Hf O O O Hf O O Hf Hf Hf O O O O O O Hf O O Hf O O O O O O O O O O Hf O O Hf Hf O O O O O O O Ta In O O O O Ta O O O O O O Ta O Ta In Ta O Ta O O O", "tags": "00001001110001000001110011011001110110111000011011000011100110111100100022121212221221212222211121112112212222112212212112211122222111111211111111111111111111111111111111", "positions_angstrom": [[8.664, 9.329, 6.434], [10.185, 8.838, 6.373], [7.684, 6.596, 6.287], [7.259, 2.282, 8.713], [7.851, 8.895, 11.746], [2.057, 10.131, 6.355], [5.978, 1.662, 7.919], [2.706, 5.609, 11.518], [9.452, 2.186, 15.944], [2.768, 2.355, 9.292], [9.453, 3.037, 5.44], [3.985, 9.291, 7.83], [4.941, 5.082, 6.46], [10.202, 10.456, 9.625], [10.035, 4.465, 7.689], [1.264, 8.725, 8.419], [8.048, 9.364, 7.954], [1.68, 3.224, 8.486], [7.469, 8.053, 8.754], [4.445, 7.473, 12.156], [3.57, 7.317, 9.684], [4.976, 0.389, 14.198], [6.226, 5.941, 5.944], [8.746, 0.332, 5.824], [5.238, 4.362, 9.385], [3.968, 6.444, 10.984], [8.416, 2.32, 7.598], [9.18, 0.764, 10.57], [4.106, 3.209, 9.59], [5.539, 1.998, 6.374], [4.389, 0.881, 6.103], [1.116, 3.751, 12.388], [8.642, 10.311, 11.764], [7.85, 1.397, 9.918], [3.386, 0.126, 7.145], [2.158, 1.919, 10.751], [0.524, 4.939, 10.13], [2.026, 5.938, 6.308], [6.497, 9.059, 12.64], [10.498, 7.79, 12.31], [6.716, 3.688, 9.328], [6.88, 1.986, 5.451], [7.811, 8.13, 5.686], [4.512, 8.522, 9.132], [0.859, 4.606, 8.603], [10.02, 1.971, 11.275], [1.001, 2.24, 11.813], [1.22, 8.806, 6.797], [1.174, 5.152, 11.579], [5.144, 5.377, 10.655], [9.922, 4.499, 6.06], [8.8, 5.603, 5.665], [1.813, 5.718, 7.909], [5.887, 7.891, 8.613], [4.994, 8.995, 11.999], [1.237, 1.394, 13.214], [8.045, 4.826, 17.152], [4.932, 5.23, 8.064], [3.539, 5.602, 5.842], [9.421, 7.864, 9.522], [2.105, 3.36, 15.712], [0.9, 5.006, 5.544], [4.718, 9.482, 10.476], [0.13, 8.848, 9.595], [7.254, 8.407, 10.372], [8.876, 7.86, 12.449], [4.967, 3.49, 6.15], [1.839, 7.519, 6.055], [0.414, 8.248, 13.851], [8.409, 1.913, 6.027], [7.998, 6.759, 7.902], [3.024, 1.074, 8.388], [6.218, 5.059, 22.987], [7.33, 3.309, 22.697], [7.335, 1.747, 19.226], [10.051, 10.307, 22.499], [5.454, 6.967, 18.971], [7.661, 1.56, 24.511], [3.322, 8.974, 20.093], [4.852, 1.557, 24.463], [10.05, 3.302, 22.495], [3.554, 10.306, 24.086], [2.586, 6.782, 19.672], [2.082, 10.306, 22.694], [7.332, 10.311, 22.698], [4.63, -0.077, 20.433], [0.966, 1.556, 22.976], [8.208, 3.65, 19.652], [0.968, 8.556, 22.979], [2.41, 8.557, 24.509], [2.409, 1.559, 24.502], [8.806, 3.306, 24.084], [0.968, 5.055, 22.977], [10.066, 3.07, 20.194], [8.164, -0.045, 15.707], [0.678, 9.989, 18.639], [6.219, 8.561, 22.985], [5.836, 5.137, 20.793], [9.877, 0.337, 16.986], [3.128, 8.357, 17.448], [4.802, 10.309, 22.503], [4.364, 6.7, 20.576], [4.451, 3.135, 20.34], [8.805, 10.309, 24.086], [7.663, 5.058, 24.513], [7.373, 2.319, 15.195], [10.104, 1.557, 24.456], [4.852, 5.058, 24.462], [2.08, 6.806, 22.695], [6.216, 1.56, 22.986], [8.578, 1.346, 20.786], [8.036, 4.081, 14.589], [3.555, 6.806, 24.087], [3.552, 3.306, 24.086], [7.151, 8.428, 19.317], [10.049, 6.805, 22.495], [4.852, 8.556, 24.459], [6.84, 1.599, 17.116], [2.409, 5.056, 24.508], [3.46, 1.45, 20.318], [5.989, 1.585, 20.851], [8.808, 6.807, 24.087], [7.662, 8.563, 24.513], [0.708, 1.539, 20.862], [6.892, 5.022, 18.884], [5.892, 8.548, 20.898], [4.801, 6.807, 22.502], [10.104, 5.055, 24.452], [4.801, 3.307, 22.504], [2.081, 3.308, 22.691], [10.104, 8.552, 24.455], [6.413, 8.25, 17.249], [0.769, 8.551, 20.802], [8.24, 10.01, 18.334], [6.276, 1.284, 13.911], [9.943, 6.976, 20.355], [0.502, 5.056, 20.701], [7.33, 6.81, 22.702], [9.954, -0.038, 20.314], [6.913, 5.413, 15.529], [10.066, 8.788, 16.538], [8.123, 6.986, 15.162], [3.774, 1.36, 14.79], [3.201, 3.478, 18.554], [0.78, 8.58, 11.147], [5.879, -0.16, 18.818], [5.838, 3.207, 18.877], [4.617, 7.112, 17.052], [9.968, 4.111, 16.501], [0.302, 6.204, 12.398], [5.715, 3.566, 15.488], [5.082, 6.76, 15.345], [3.088, 5.725, 17.384], [2.081, 5.013, 18.962], [5.305, 10.022, 15.568], [0.485, 4.022, 18.437], [4.261, 10.043, 13.04], [8.765, 8.723, 20.515], [9.627, 1.601, 18.634], [3.265, 4.811, 20.593], [9.916, 7.48, 15.275], [0.508, 7.064, 18.651], [6.71, 10.143, 16.814], [4.028, 3.827, 16.626], [1.958, 1.695, 14.906], [5.617, 5.352, 17.263], [1.851, 8.496, 18.889], [0.19, 5.911, 15.872], [8.132, 6.581, 19.443], [1.205, 0.557, 16.118]]}, "run_times": ["melt and quench of 2 cells with the learned potential PET-MAD, 64 runs (170 atoms): 2,376 to 5,275 s each on 4 vCPUs (AMD EPYC, Intel Xeon).", "r²SCAN relaxation, 128 runs (170 atoms): 103 to 959 s each on 16 vCPUs (AMD EPYC, Intel Xeon).", "HSE06 single point, 4 runs (170 atoms): 453 to 756 s each on 16 vCPUs (AMD EPYC, Intel Xeon)."]}